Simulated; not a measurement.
{"material": "Si₀.₃₇₅Ge₀.₆₂₅/Si₀.₁₈₇₅Ge₀.₈₁₂₅ on Ge(001)", "family": "junctions of silicon, germanium and tin", "design": {"substrate": "Ge", "face": "001", "first": "Si0.375Ge0.625", "second": "Si0.1875Ge0.8125"}, "junction": "Si₀.₃₇₅Ge₀.₆₂₅/Si₀.₁₈₇₅Ge₀.₈₁₂₅ on Ge(001)", "substrate": "Ge", "face": "001", "method": "VASP. Each layer is strained to the substrate's lattice and relaxed in r²SCAN+rVV10. Its band edges are HSE06's, plus the shift that spin–orbit coupling gives the valence edge in r²SCAN. A superlattice of the two, relaxed in r²SCAN, lines them up. An alloy's conduction edge is the centre of its lowest unfolded valley. Its valence edge comes from the centre of its cell's three top levels, split again by the standard three-band formula, with its parents' calculated splitting under this strain and the cell's own strength of spin–orbit coupling.", "check_against_measurements": {"summary": "Against 19 measured junctions on (001), the barrier for holes missed by 0.10 eV on average, which passed narrowly. Most were measured by only one laboratory each, 17 have pure silicon as one side, and only three differ in tin, by up to 10%. The four barriers for electrons all join silicon to alloys with at most 35% germanium, so those in germanium-rich or tin alloys are unchecked, as are junctions of germanium with its tin alloys, the (110) face and the gaps.", "properties": {"barrier for holes": {"bar": "met", "least_change_taken_as_resolved": "0.2 eV"}, "barrier for electrons": {"bar": "missed, with only four measured junctions against the six needed, though those were 0.05 eV off on average", "least_change_taken_as_resolved": "0.2 eV"}}}, "limits": "The atoms are at rest and the interfaces abrupt. Each layer is taken as coherent and uniform, whether or not it could be grown so. This method's gaps are mostly too small, by up to about 0.3 eV in cubic III–V compounds, 0.5 in cubic II–VI ones and 0.9 in ZnO, so it can close a narrow gap that is really open. Against the centre of the top levels in cells of 256 atoms, in r²SCAN without spin–orbit coupling, an alloy's valence edge was mostly within 0.04 eV, but up to 0.12 too low in alloys of very unlike anions, whose highest, partly localised level lay up to 0.18 above it. The small cell also mixes the valleys, so the conduction edge can lie 0.3 eV above the cell's lowest level, and is then uncertain by about 0.1.", "definition": "A barrier is the step in energy that a carrier meets in passing from the first layer into the second, as the mean of the superlattice's two interfaces. For electrons it is the second layer's conduction edge less the first's, and for holes the first layer's valence edge less the second's.", "barriers_eV": {"HSE06": {"electrons": 0.208, "holes": -0.078}, "HSE06 with spin–orbit coupling": {"electrons": 0.208, "holes": -0.103}}, "alignment_as_calculated": "of type II, with electrons in the first layer and holes in the second, whose edges lie 0.62 eV apart, though its smaller barrier is near enough to zero for the method's error to change the type", "first_layer": {"material": "Si0.375Ge0.625", "cell": "one special quasirandom structure of 32 atoms", "unstrained_a_by_Vegards_law_A": 5.568, "mean_strain_in_plane_percent": 1.47, "strain_along_growth_axis_percent": -1.3, "mean_tensile_stress_in_plane_GPa": 2.4, "mean_bond_lengths_A": {"Ge–Ge": 2.454, "Si–Ge": 2.413, "Si–Si": 2.381}, "band_gap_eV": {"HSE06": 0.75, "HSE06 with spin–orbit coupling": 0.719}, "HSE06_valleys_above_conduction_edge_eV": {"Δ": [0.29, 0.29, 0.0], "X": [0.38, 0.39, 0.14], "L": [0.34, 0.31, 0.33, 0.33], "Γ": [1.02]}, "splitting_of_top_two_valence_bands_from_its_parents_under_this_strain_eV": 0.155, "small_cells_own_highest_level_above_the_valence_edge_eV": 0.0, "structure_before_relaxing": {"cell_A": [[7.99, 0.0, 0.0], [0.0, 7.99, 0.0], [0.0, 0.0, 10.984]], "symbols": ["Si", "Ge", "Ge", "Ge", "Ge", "Ge", "Si", "Ge", "Si", "Ge", "Si", "Ge", "Ge", "Ge", "Ge", "Ge", "Si", "Si", "Si", "Ge", "Ge", "Ge", "Ge", "Si", "Si", "Ge", "Ge", "Si", "Ge", "Si", "Ge", "Si"], "positions_A": [[0.0, 0.0, 0.686], [1.998, 0.0, 2.06], [1.998, 1.998, 3.432], [0.0, 1.998, 4.806], [0.0, 0.0, 6.179], [1.998, 0.0, 7.552], [1.998, 1.998, 8.925], [0.0, 1.998, 10.298], [0.0, 3.995, 0.686], [1.998, 3.995, 2.06], [1.998, 5.993, 3.432], [0.0, 5.993, 4.806], [0.0, 3.995, 6.179], [1.998, 3.995, 7.552], [1.998, 5.993, 8.925], [0.0, 5.993, 10.298], [3.995, 0.0, 0.686], [5.993, 0.0, 2.06], [5.993, 1.998, 3.432], [3.995, 1.998, 4.806], [3.995, 0.0, 6.179], [5.993, 0.0, 7.552], [5.993, 1.998, 8.925], [3.995, 1.998, 10.298], [3.995, 3.995, 0.686], [5.993, 3.995, 2.06], [5.993, 5.993, 3.432], [3.995, 5.993, 4.806], [3.995, 3.995, 6.179], [5.993, 3.995, 7.552], [5.993, 5.993, 8.925], [3.995, 5.993, 10.298]]}, "structure_after_relaxing": {"cell_A": [[7.99, 0.0, 0.0], [0.0, 7.99, 0.0], [0.0, 0.0, 10.991]], "symbols": ["Si", "Ge", "Ge", "Ge", "Ge", "Ge", "Si", "Ge", "Si", "Ge", "Si", "Ge", "Ge", "Ge", "Ge", "Ge", "Si", "Si", "Si", "Ge", "Ge", "Ge", "Ge", "Si", "Si", "Ge", "Ge", "Si", "Ge", "Si", "Ge", "Si"], "positions_A": [[-0.025, 0.001, 0.714], [2.009, -0.031, 2.034], [2.001, 2.001, 3.412], [-0.035, 1.997, 4.776], [0.004, 0.003, 6.19], [2.011, 0.027, 7.591], [2.029, 1.995, 8.975], [0.024, 1.998, 10.331], [0.003, 3.995, 0.7], [2.009, 4.027, 2.033], [2.027, 5.989, 3.433], [0.023, 5.992, 4.783], [-0.027, 3.991, 6.207], [2.012, 3.968, 7.59], [2.024, 5.996, 8.983], [-0.013, 5.992, 10.356], [4.021, 0.004, 0.665], [5.982, 0.026, 2.026], [5.989, 1.972, 3.383], [4.031, 1.997, 4.773], [3.991, -0.024, 6.152], [5.979, -0.008, 7.568], [5.961, 2.026, 8.946], [3.973, 1.999, 10.33], [3.991, 3.992, 0.651], [5.981, 3.968, 2.026], [5.963, 6.02, 3.405], [3.974, 5.992, 4.779], [4.023, 4.019, 6.168], [5.98, 4.003, 7.566], [5.964, 5.964, 8.953], [4.007, 5.992, 10.352]]}}, "second_layer": {"material": "Si0.1875Ge0.8125", "cell": "one special quasirandom structure of 32 atoms", "unstrained_a_by_Vegards_law_A": 5.609, "mean_strain_in_plane_percent": 0.73, "strain_along_growth_axis_percent": -0.67, "mean_tensile_stress_in_plane_GPa": 1.2, "mean_bond_lengths_A": {"Ge–Ge": 2.45, "Si–Ge": 2.412, "Si–Si": 2.372}, "band_gap_eV": {"HSE06": 0.881, "HSE06 with spin–orbit coupling": 0.824}, "HSE06_valleys_above_conduction_edge_eV": {"Δ": [0.15, 0.15, 0.0], "L": [0.05, 0.06, 0.06, 0.05], "X": [0.27, 0.25, 0.14], "Γ": [0.44]}, "splitting_of_top_two_valence_bands_from_its_parents_under_this_strain_eV": 0.071, "small_cells_own_highest_level_above_the_valence_edge_eV": 0.003, "structure_before_relaxing": {"cell_A": [[7.99, 0.0, 0.0], [0.0, 7.99, 0.0], [0.0, 0.0, 11.141]], "symbols": ["Ge", "Ge", "Si", "Ge", "Si", "Ge", "Ge", "Ge", "Ge", "Ge", "Ge", "Ge", "Si", "Ge", "Ge", "Ge", "Ge", "Si", "Ge", "Ge", "Ge", "Ge", "Ge", "Ge", "Ge", "Ge", "Si", "Ge", "Ge", "Si", "Ge", "Ge"], "positions_A": [[0.0, 0.0, 0.696], [1.998, 0.0, 2.089], [1.998, 1.998, 3.482], [0.0, 1.998, 4.874], [0.0, 0.0, 6.267], [1.998, 0.0, 7.66], [1.998, 1.998, 9.052], [0.0, 1.998, 10.445], [0.0, 3.995, 0.696], [1.998, 3.995, 2.089], [1.998, 5.993, 3.482], [0.0, 5.993, 4.874], [0.0, 3.995, 6.267], [1.998, 3.995, 7.66], [1.998, 5.993, 9.052], [0.0, 5.993, 10.445], [3.995, 0.0, 0.696], [5.993, 0.0, 2.089], [5.993, 1.998, 3.482], [3.995, 1.998, 4.874], [3.995, 0.0, 6.267], [5.993, 0.0, 7.66], [5.993, 1.998, 9.052], [3.995, 1.998, 10.445], [3.995, 3.995, 0.696], [5.993, 3.995, 2.089], [5.993, 5.993, 3.482], [3.995, 5.993, 4.874], [3.995, 3.995, 6.267], [5.993, 3.995, 7.66], [5.993, 5.993, 9.052], [3.995, 5.993, 10.445]]}, "structure_after_relaxing": {"cell_A": [[7.99, 0.0, 0.0], [0.0, 7.99, 0.0], [0.0, 0.0, 11.143]], "symbols": ["Ge", "Ge", "Si", "Ge", "Si", "Ge", "Ge", "Ge", "Ge", "Ge", "Ge", "Ge", "Si", "Ge", "Ge", "Ge", "Ge", "Si", "Ge", "Ge", "Ge", "Ge", "Ge", "Ge", "Ge", "Ge", "Si", "Ge", "Ge", "Si", "Ge", "Ge"], "positions_A": [[-0.031, -0.001, 0.726], [1.993, 0.026, 2.118], [1.989, 2.001, 3.501], [0.019, 1.998, 4.898], [-0.001, 0.001, 6.255], [1.969, -0.005, 7.632], [1.989, 1.993, 9.048], [-0.013, 1.997, 10.454], [-0.0, 3.995, 0.709], [1.993, 3.968, 2.119], [1.988, 5.989, 3.502], [-0.036, 5.994, 4.898], [-0.029, 3.995, 6.27], [1.97, 4.0, 7.633], [1.99, 5.997, 9.048], [-0.004, 5.992, 10.453], [4.026, -0.001, 0.724], [5.997, -0.026, 2.117], [6.001, 1.971, 3.472], [3.976, 1.999, 4.852], [3.995, 0.001, 6.255], [6.021, 0.005, 7.632], [6.002, 2.025, 9.019], [4.008, 1.997, 10.44], [3.995, 3.995, 0.708], [5.997, 4.022, 2.118], [6.001, 6.019, 3.474], [4.029, 5.993, 4.852], [4.026, 3.995, 6.271], [6.02, 3.991, 7.632], [6.002, 5.966, 9.019], [4.0, 5.992, 10.44]]}}, "superlattice_before_relaxing": {"cell_A": [[7.99, 0.0, 0.0], [0.0, 7.99, 0.0], [0.0, 0.0, 33.201]], "symbols": ["Si", "Ge", "Ge", "Ge", "Ge", "Ge", "Si", "Ge", "Si", "Ge", "Si", "Ge", "Ge", "Ge", "Ge", "Ge", "Si", "Si", "Si", "Ge", "Ge", "Ge", "Ge", "Si", "Si", "Ge", "Ge", "Si", "Ge", "Si", "Ge", "Si", "Si", "Ge", "Ge", "Ge", "Si", "Ge", "Si", "Ge", "Si", "Si", "Si", "Ge", "Si", "Ge", "Ge", "Si", "Ge", "Ge", "Si", "Ge", "Si", "Ge", "Ge", "Ge", "Ge", "Ge", "Ge", "Ge", "Si", "Ge", "Ge", "Ge", "Ge", "Si", "Ge", "Ge", "Ge", "Ge", "Ge", "Ge", "Ge", "Ge", "Si", "Ge", "Ge", "Si", "Ge", "Ge", "Ge", "Ge", "Si", "Ge", "Ge", "Ge", "Ge", "Ge", "Ge", "Si", "Ge", "Ge", "Ge", "Ge", "Si", "Ge"], "positions_A": [[7.965, 0.001, 0.714], [2.009, 7.959, 2.034], [2.001, 2.001, 3.412], [7.955, 1.997, 4.776], [0.004, 0.003, 6.19], [2.011, 0.027, 7.591], [2.029, 1.995, 8.975], [0.024, 1.998, 10.331], [0.003, 3.995, 0.7], [2.009, 4.027, 2.033], [2.027, 5.989, 3.433], [0.023, 5.992, 4.783], [7.963, 3.991, 6.207], [2.012, 3.968, 7.59], [2.024, 5.996, 8.983], [7.977, 5.992, 10.356], [4.021, 0.004, 0.665], [5.982, 0.026, 2.026], [5.989, 1.972, 3.383], [4.031, 1.997, 4.773], [3.991, 7.966, 6.152], [5.979, 7.982, 7.568], [5.961, 2.026, 8.946], [3.973, 1.999, 10.33], [3.991, 3.992, 0.651], [5.981, 3.968, 2.026], [5.963, 6.02, 3.405], [3.974, 5.992, 4.779], [4.023, 4.019, 6.168], [5.98, 4.003, 7.566], [5.964, 5.964, 8.953], [4.007, 5.992, 10.352], [7.965, 0.001, 11.704], [2.009, 7.959, 13.024], [2.001, 2.001, 14.403], [7.955, 1.997, 15.767], [0.003, 3.995, 11.69], [2.009, 4.027, 13.024], [2.027, 5.989, 14.424], [0.023, 5.992, 15.773], [4.021, 0.004, 11.656], [5.982, 0.026, 13.017], [5.989, 1.972, 14.374], [4.031, 1.997, 15.764], [3.991, 3.992, 11.642], [5.981, 3.968, 13.017], [5.963, 6.02, 14.396], [3.974, 5.992, 15.77], [7.959, 7.989, 17.212], [1.993, 0.026, 18.604], [1.989, 2.001, 19.987], [0.019, 1.998, 21.384], [7.989, 0.001, 22.741], [1.969, 7.986, 24.118], [1.989, 1.993, 25.534], [7.977, 1.997, 26.94], [7.99, 3.995, 17.196], [1.993, 3.968, 18.605], [1.988, 5.989, 19.988], [7.955, 5.994, 21.384], [7.961, 3.995, 22.757], [1.97, 4.0, 24.119], [1.99, 5.997, 25.534], [7.987, 5.992, 26.939], [4.026, 7.989, 17.21], [5.997, 7.965, 18.603], [6.001, 1.971, 19.958], [3.976, 1.999, 21.338], [3.995, 0.001, 22.741], [6.021, 0.005, 24.118], [6.002, 2.025, 25.505], [4.008, 1.997, 26.926], [3.995, 3.995, 17.194], [5.997, 4.022, 18.604], [6.001, 6.019, 19.96], [4.029, 5.993, 21.338], [4.026, 3.995, 22.757], [6.02, 3.991, 24.118], [6.002, 5.966, 25.505], [4.0, 5.992, 26.926], [7.959, 7.989, 28.355], [1.993, 0.026, 29.747], [1.989, 2.001, 31.13], [0.019, 1.998, 32.527], [7.99, 3.995, 28.339], [1.993, 3.968, 29.748], [1.988, 5.989, 31.131], [7.955, 5.994, 32.528], [4.026, 7.989, 28.354], [5.997, 7.965, 29.746], [6.001, 1.971, 31.101], [3.976, 1.999, 32.481], [3.995, 3.995, 28.337], [5.997, 4.022, 29.747], [6.001, 6.019, 31.103], [4.029, 5.993, 32.481]]}, "superlattice_after_relaxing": {"cell_A": [[7.99, 0.0, 0.0], [0.0, 7.99, 0.0], [0.0, 0.0, 33.201]], "symbols": ["Si", "Ge", "Ge", "Ge", "Ge", "Ge", "Si", "Ge", "Si", "Ge", "Si", "Ge", "Ge", "Ge", "Ge", "Ge", "Si", "Si", "Si", "Ge", "Ge", "Ge", "Ge", "Si", "Si", "Ge", "Ge", "Si", "Ge", "Si", "Ge", "Si", "Si", "Ge", "Ge", "Ge", "Si", "Ge", "Si", "Ge", "Si", "Si", "Si", "Ge", "Si", "Ge", "Ge", "Si", "Ge", "Ge", "Si", "Ge", "Si", "Ge", "Ge", "Ge", "Ge", "Ge", "Ge", "Ge", "Si", "Ge", "Ge", "Ge", "Ge", "Si", "Ge", "Ge", "Ge", "Ge", "Ge", "Ge", "Ge", "Ge", "Si", "Ge", "Ge", "Si", "Ge", "Ge", "Ge", "Ge", "Si", "Ge", "Ge", "Ge", "Ge", "Ge", "Ge", "Si", "Ge", "Ge", "Ge", "Ge", "Si", "Ge"], "positions_A": [[7.968, -0.005, 0.702], [2.004, 7.953, 2.033], [1.998, 2.006, 3.397], [7.956, 1.999, 4.773], [0.005, 0.004, 6.19], [2.012, 0.028, 7.594], [2.029, 1.995, 8.98], [0.025, 2.0, 10.339], [-0.005, 4.003, 0.665], [2.003, 4.034, 2.009], [2.024, 5.985, 3.429], [0.024, 5.99, 4.784], [7.964, 3.991, 6.208], [2.012, 3.968, 7.593], [2.024, 5.996, 8.987], [7.978, 5.991, 10.363], [4.021, 0.001, 0.691], [5.991, 0.025, 2.025], [5.993, 1.973, 3.377], [4.029, 1.999, 4.764], [3.989, 7.967, 6.148], [5.978, 7.982, 7.569], [5.961, 2.026, 8.951], [3.973, 2.0, 10.334], [4.003, 3.997, 0.653], [5.989, 3.97, 2.02], [5.967, 6.019, 3.403], [3.974, 5.99, 4.774], [4.023, 4.019, 6.168], [5.98, 4.002, 7.569], [5.964, 5.963, 8.958], [4.006, 5.991, 10.358], [7.964, 0.002, 11.71], [2.012, 7.96, 13.024], [2.005, 1.988, 14.421], [7.948, 1.984, 15.772], [0.006, 3.994, 11.703], [2.012, 4.025, 13.045], [2.033, 6.002, 14.434], [0.023, 6.002, 15.769], [4.022, 0.005, 11.658], [5.979, 0.024, 13.023], [5.983, 1.969, 14.381], [4.036, 1.985, 15.791], [3.989, 3.991, 11.651], [5.979, 3.967, 13.025], [5.957, 6.02, 14.404], [3.974, 6.003, 15.79], [7.962, 7.986, 17.205], [1.993, 0.028, 18.598], [1.989, 2.004, 19.975], [0.016, 2.0, 21.372], [7.989, 0.002, 22.733], [1.967, 7.987, 24.114], [1.988, 1.994, 25.533], [7.977, 1.998, 26.943], [7.982, 3.995, 17.167], [1.993, 3.965, 18.577], [1.985, 5.985, 19.973], [7.955, 5.992, 21.379], [7.96, 3.994, 22.751], [1.969, 3.999, 24.115], [1.989, 5.997, 25.533], [7.986, 5.992, 26.944], [4.02, 7.963, 17.203], [5.995, 7.954, 18.59], [5.999, 1.971, 19.938], [3.976, 2.0, 21.327], [3.994, 0.001, 22.733], [6.021, 0.005, 24.113], [6.003, 2.027, 25.502], [4.009, 1.998, 26.925], [4.0, 4.019, 17.164], [5.995, 4.032, 18.586], [6.002, 6.018, 19.956], [4.027, 5.991, 21.329], [4.026, 3.995, 22.752], [6.021, 3.991, 24.113], [6.004, 5.964, 25.502], [4.001, 5.991, 26.926], [7.957, 7.99, 28.361], [1.997, 0.026, 29.745], [1.997, 1.988, 31.139], [0.026, 1.988, 32.53], [7.992, 3.994, 28.35], [1.998, 3.968, 29.767], [1.997, 6.002, 31.144], [7.949, 6.005, 32.519], [4.029, 7.99, 28.352], [5.993, 7.967, 29.753], [5.997, 1.97, 31.119], [3.972, 1.988, 32.517], [3.995, 3.994, 28.342], [5.993, 4.021, 29.757], [5.993, 6.021, 31.108], [4.036, 6.005, 32.514]]}, "run_times": ["r²SCAN+rVV10 relaxation of a strained layer in VASP, 2 runs (32 atoms): 1,155 to 1,365 s each on 16 vCPUs (AMD EPYC, Intel Xeon).", "r²SCAN and HSE06 levels of a strained layer in VASP, 2 runs (32 atoms): 1,655 to 2,343 s each on 16 vCPUs (Intel Xeon).", "r²SCAN levels of a strained layer, without and with spin–orbit coupling, in VASP, 2 runs (32 atoms): 476 to 821 s each on 16 vCPUs (AMD EPYC, Intel Xeon).", "r²SCAN relaxation of the superlattice in VASP (96 atoms): 646 s on 60 vCPUs (AMD EPYC)."]}